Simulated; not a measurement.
{"formula": "Pd2HfIn", "space_group": "Fm-3m", "property": "relaxed structure and ground state", "method": {"name": "MS2", "program": "VASP 6.6.1", "in_general": "The crystal is relaxed with density functional theory in VASP, a plane-wave PAW code, using MS2, a meta-GGA functional, with spin. DFT starts from a learned potential's guess (PET-MAD or PET-OMat) where that lies near the starting structure, and from the starting structure too where the guess goes far. A few collinear magnetic orders are tried wherever a moment survives, and the relaxation keeps the starting symmetry unless such an order lowers it. All this is at 0 K, for perfectly ordered crystals, without zero-point energy, spin–orbit coupling, a Hubbard U or long-range dispersion forces. VASP gives the energies, forces and stresses, and our own optimiser moves the atoms and the cell, with the stress corrected for the finite cutoff. In our tests, runs on one structure settled in states up to 0.17 eV per atom apart, and volumes were up to 8% too small."}, "values": {"volume_Å3_per_atom": 17.19, "density_g_per_cm3": 12.22, "formation_energy_eV_per_atom": -0.702, "band_gap_eV": 0.0, "magnetic_order": "none"}, "structure": {"cell": {"a": 6.503}, "sites": [["Pd", "8c", 0.25, 0.25, 0.25], ["Hf", "4a", 0, 0, 0], ["In", "4b", 0.5, 0.5, 0.5]], "relaxed_in": "MS2", "starting_structure": "a calculated one from the Materials Cloud three-dimensional crystals database, as copied in the data set Massive Atomic Diversity", "before_relaxation": {"space_group": "Fm-3m", "cell": {"a": 6.502}, "sites": [["Pd", "8c", 0.25, 0.25, 0.25], ["Hf", "4a", 0, 0, 0], ["In", "4b", 0.5, 0.5, 0.5]]}}, "notes_on_the_results": {"notes": ["Relaxed Pd₂HfIn: space group Fm-3m, 4 atoms in the primitive cell, 17.19 Å³ per atom, 12.22 g/cm³", "Neighbours: Pd has 4 In at 2.82 Å, 4 Hf at 2.82 Å and 6 Pd at 3.25 Å. Hf has 8 Pd at 2.82 Å and 6 In at 3.25 Å. In has 8 Pd at 2.82 Å and 6 Hf at 3.25 Å.", "Formation energy: −0.702 eV per atom, from fcc Pd (space group Fm-3m, ferromagnetic in MS2, unlike the real metal), hcp Hf (space group P6_3/mmc) and tetragonal In (space group I4/mmm).", "Magnetism: no moments. No lower state came from starting with parallel spins.", "Band gap (MS2): none, so it is a metal. The density of states at the Fermi level, averaged over about 0.1 eV, is 0.57 per eV per atom."]}, "run_times": {"this_calculation": ["VASP, MS2 single point, 3 runs (4 atoms, light settings): from 40 s (7×7×7 k-mesh) to 2.4 min (7×7×7 k-mesh, spin-polarised) on 4 vCPUs, summing to 3.9 min.", "The learned potential PET-OMat, finite-difference Hessian to precondition DFT's relaxation, 2 runs (4 atoms): 7 to 9 s each on 4 vCPUs (AMD EPYC).", "VASP, MS2 relaxation (4 atoms, 7×7×7 k-mesh, 2 steps): 1.7 min on 4 vCPUs (Intel Xeon).", "VASP, MS2 relaxation (4 atoms, 12×12×12 k-mesh, 3 steps): 5.0 min on 16 vCPUs (AMD EPYC).", "VASP, MS2 single point with band energies (4 atoms, 9×9×9 k-mesh, bands at 72 k-points): 3.0 min on 4 vCPUs (AMD EPYC).", "Together these used 1.9 vCPU-hours."]}}